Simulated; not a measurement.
{"formula": "La3AsSe6", "space_group": "Cmc2_1", "property": "spin–orbit splittings at the band edges", "method": {"name": "r²SCAN with spin–orbit coupling", "program": "dft", "known_error": "In our tests on 11 semiconductors with no atom heavier than tellurium, r²SCAN's split-off energies were typically 5% under the measured ones (in Carrier and Wei, arXiv:cond-mat/0403409), while its gaps are usually too narrow, and its spin splittings have had only one test against measurement (Sakano et al., arXiv:1205.3005)."}, "notes": ["The bands, and so the gap, were made self-consistent with spin–orbit coupling, with no atom moved.", "Coordinates of k are in the reciprocal axes of the conventional cell.", "The remaining notes are on the crystal's structure and ground state.", "The gap in r²SCAN+rVV10 is typically 20 to 30% too narrow, by our tests."], "values": {"r²SCAN_gap_without_the_coupling_eV": 1.66, "r²SCAN_gap_with_the_coupling_eV": 1.63, "valence_top_at": "near k = (0.04, 0, 0.23)", "conduction_bottom_at": "near k = (0, 0.92, 0.17)", "valence_spin_splitting_meV": 3, "conduction_spin_splitting_meV": 12}, "structure": {"cell": {"a": 11.46, "b": 14.2, "c": 7.429}, "sites": [["La", "4a", 0, 0.1032, 0], ["La", "8b", 0.1857, 0.3997, 0.0749], ["As", "4a", 0, 0.3184, 0.6404], ["Se", "4a", 0, 0.2779, 0.2288], ["Se", "4a", 0, 0.4749, 0.8048], ["Se", "8b", 0.1617, 0.0242, 0.2876], ["Se", "8b", 0.1635, 0.2428, 0.7862]], "relaxed_in": "r²SCAN+rVV10", "starting_structure": "a calculated one from the Alexandria database"}, "ground_state": {"method": "r²SCAN+rVV10", "program": "dft", "energy_above_hull_meV_per_atom": 101, "magnetic_order": "none"}, "notes_on_the_results": {"notes": ["Without the coupling, neither edge is a threefold level that lies clear of the other bands, so no split-off energy is given.", "Spins at the valence edge: the band's two branches lie 3.4 meV apart. The edge lies 0.195 Å⁻¹ from Γ, where time reversal makes them meet, and 167 meV higher than the band there. That is more than the splitting, so the edge has been moved by something else, and no linear coefficient describes it. Close to Γ the band's branches part by 2αk, with α of 0.46 eV Å along [1 0 0] and next to nothing across it, which doesn't count as the edge's.", "Spins at the conduction edge: the band's two branches lie 12 meV apart. The edge lies 0.146 Å⁻¹ from the zone-boundary point k = (0, 1, 0), where time reversal makes them meet, and 12 meV lower than the band there. Near that point they part by 2αk, with α of 0.17 eV Å along [0 1 0], 0.12 along [1 0 0], and next to nothing at right angles to both. But the edge lies in a direction in which they part far less, so it has been moved by something else, and no linear coefficient describes it."]}, "run_times": {"this_property": ["r²SCAN single point, 2 runs (20 atoms): 24 s (3×3×3 k-mesh) and 52 s (72 k-points) on 4 vCPUs (AMD EPYC).", "r²SCAN single point with band energies, 3 runs (20 atoms, 3×3×3 k-mesh): from 25 s (bands at 26 k-points) to 38 s (bands at 47 k-points) on 16 vCPUs (AMD EPYC), summing to 91 s.", "r²SCAN+SOC single point with band energies (20 atoms, 3×3×3 k-mesh, with a search for the band edges over many further k-points): 3.5 min on 16 vCPUs (AMD EPYC).", "Together these used 86 vCPU-minutes."]}}